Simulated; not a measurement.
{"step": "COOH* → CO2* + H*", "face": "Ru(10-11)", "about": "Part of a network of reactions for the thermal atomic layer deposition of Ru on itself. The slab was cut from the crystal at rev-vdW-DF2's lattice (a = 2.711, c = 4.276 Å), and is 6.5 Å thick, with its lowest 50% of atoms held. In rev-vdW-DF2 its surface energy is 10% above that of the lowest face that was tried, (0001). In rev-vdW-DF2's tests of this slab with Cl, CO and an adatom, a finer k-mesh than the energies' moved an energy of adsorption by up to 0.02 eV (1.0%), a wider cell (where the site was the same) by 0.008 eV (0.4%), and more held layers by 0.09 eV (4.8%), where the percentages are of those energies' mean size.", "method": "Plane-wave PAW DFT in our DFT code. rev-vdW-DF2 made the structures and vibrations, from starts that learned potentials proposed, and r²SCAN+rVV10, optB88-vdW and RPBE are single points on those structures. optB88-vdW is close kin to rev-vdW-DF2, so their agreement shows little, and RPBE has no dispersion, so it binds large fragments too weakly. A star marks what is adsorbed. Each fragment is alone in its cell on a clean face, where a film that grows is crowded and rough. Energies are electronic, with no zero-point energy unless they say so. The slab is Ru56, with its lowest 28 atoms held, in a cell of 0.93 nm² by 22.5 Å, with a dipole correction. Its k-mesh is 2×2 shifted for structures and 3×3 for energies, which are extrapolated from a Gaussian smearing of 0.2 eV. Each energy had a search for lower electronic states. rev-vdW-DF2's also tested for a magnet, and the other methods have spin only where it found one. Wavenumbers are with the slab held still, so by the reduced mass the stretch of a bond to one of its atoms is too low, by up to about half where that atom is much the lighter. Reactants and products are each at their lowest found, and apart, from runs that aren't among those timed here. Atoms count as bonded within 1.22 times the sum of their covalent radii plus 0.1 Å, and hollows of different stacking aren't told apart.", "search": "The learned potential PET-MAD began 18 scans and 40 guesses with the bonds half made, and refined the lowest, which it also tried at 24 other places. Another learned potential climbed from 32 copies of the lowest tops. DFT tried 4 of the lowest paths, and a lower one may exist. Moves between sites and conformers are taken to be faster than the step. One calculator jumped between all these structures, which is the likely cause of any warning on its trajectory's energy.", "known_errors": ["Against 15 barriers of small molecules on Ru, Rh, Ir and NiAl, derived from measurements (three are those of functionals that match molecular beams, one of them RPBE), the mean absolute error was 0.41 eV (46% of the mean size) in rev-vdW-DF2, 0.50 (55%) in r²SCAN+rVV10, 0.35 (39%) in optB88-vdW and 0.16 (18%) in RPBE. On average rev-vdW-DF2 put the 7 from the gas 0.56 eV (77%) too low, the 5 splittings on the surface 0.29 eV (31%) too low and the 3 recombinations 0.28 eV (22%) too high. In rev-vdW-DF2, 29 differences between them of over 0.2 eV (0.87 on average) were 58% off, and 86% had the right sign. So rev-vdW-DF2 missed our pass mark (0.2 eV and 25%, with differences under 50% off and 85% right in sign). RPBE met it. Trends between faces are barely tested. No measured case had a halogen, a precursor or a large ligand, or was on Mo or a silicide.", "A random 162 steps were searched again on PET-MAD alone, about three times as hard and from another seed. In rev-vdW-DF2 its top was over 0.1 eV lower (about 14% of a typical barrier) in 24, and that much higher in 11. Only 10 of the lower ones were converged saddles that lead to the products, and those were at most 0.5 eV lower.", "As a test of the program alone, VASP made r²SCAN+rVV10 single points on the same structures for 1099 steps of smaller fragments without spin. Its barriers differed from our DFT code's by a mean 0.004 eV (0.6% of their mean size), and by at most 0.03."], "outcome": "The top is a saddle that was converged on DFT's forces, with a negative curvature along its mode. DFT relaxations from its two sides gave the structures before and after it. Those could stop at 0.05 eV/Å, so either may be a shelf and no true minimum.", "top_above_the_reactants_eV": {"rev-vdW-DF2": 0.82, "r²SCAN+rVV10": 0.89, "optB88-vdW": 0.83, "RPBE": 0.79, "range": "0.10 eV, 12% of their mean size (0.07 eV without RPBE)"}, "reaction_energy_eV": {"rev-vdW-DF2": -0.32, "r²SCAN+rVV10": -0.46, "optB88-vdW": -0.28, "RPBE": -0.18, "range": "0.28 eV, 90% of their mean size (0.18 eV without RPBE)", "signs": "agree"}, "rates": {"about": "By transition-state theory, at kT/h over the highest in free energy of the top and the two sides, with no tunnelling, diffusion or count of equivalent paths. Where two fragments meet, a constant is per site, and is to be multiplied by both coverages. The adsorbate's atoms vibrate harmonically on a rigid slab, with imaginary modes and those under 50 cm⁻¹ raised to that, which understates the entropy of what is loosely bound.", "°C": [200, 300, 400], "forward": {"rev-vdW-DF2_zero_point_change_to_the_top_eV": -0.2, "rev-vdW-DF2_prefactor_over_the_top_at_300_°C_per_s": "1.6e+13", "log10_rate_constant_per_s": {"rev-vdW-DF2": [6.6, 7.8, 8.6], "r²SCAN+rVV10": [5.8, 7.2, 8.1], "optB88-vdW": [6.4, 7.7, 8.6], "RPBE": [6.9, 8.0, 8.9], "range": [1.1, 0.8, 0.8], "range_without_RPBE": [0.8, 0.6, 0.5]}}, "backward": {"rev-vdW-DF2_zero_point_change_to_the_top_eV": -0.06, "rev-vdW-DF2_prefactor_over_the_top_at_300_°C_per_s": "3.3e+13", "log10_rate_constant_per_s": {"rev-vdW-DF2": [2.0, 4.1, 5.5], "r²SCAN+rVV10": [-0.3, 2.2, 3.9], "optB88-vdW": [2.3, 4.3, 5.7], "RPBE": [3.8, 5.6, 6.8], "range": [4.1, 3.4, 2.9], "range_without_RPBE": [2.6, 2.1, 1.8]}}}, "in_rev-vdW-DF2": {"apart": {"COOH*": "O to 2 Ru; C to 2 Ru", "H*": "H to 3 Ru", "CO2*": "O to 1 Ru; C to 2 Ru; O to 2 Ru"}, "along_the_path": {"before": {"eV_against_the_top_on_the_structures_mesh": -0.76, "parting_O3–H4_Å": 0.98, "bonded": "O to 1 Ru; C to 1 Ru"}, "top": {"eV_against_the_top_on_the_structures_mesh": 0.0, "parting_O3–H4_Å": 1.4, "bonded": "O to 1 Ru; C to 2 Ru; H to 1 Ru"}, "after": {"eV_against_the_top_on_the_structures_mesh": -0.83, "parting_O3–H4_Å": 3.02, "bonded": "O to 2 Ru; C to 1 Ru; H to 2 Ru"}}, "at_the_top": {"bonds_to_the_slab_Å": {"O1–Ru(s)": [2.08], "C2–Ru(s)": [2.07, 2.51], "H4–Ru(s)": [1.97]}, "own_bonds_Å": {"O1–C2": 1.3, "C2–O3": 1.28}, "bader_charge_e": -0.69, "bader_charges_e": {"O1": -1.03, "C2": 1.23, "O3": -1.02, "H4": 0.13}, "work_function_eV": {"clean": 5.2, "with_it": 5.68}, "d_band_centre_of_the_bonded_atoms_when_clean_eV": -1.38, "largest_move_of_a_slab_atom_Å": 0.11, "wavenumbers_cm-1": "1248i 99 114 199 321 350 368 700 711 922 1131 1391", "structure_Å": "O1 0.00 0.00 1.93; C2 -1.21 0.23 1.52; O3 -2.24 -0.01 2.24; H4 -3.24 -0.05 1.26; Ru(s) 0.96 -0.09 0.09; Ru(s) -1.33 1.24 -0.29; Ru(s) -1.32 -1.49 -0.30; Ru(s) -4.00 1.26 0.01"}}, "run_times": ["a search for a fragment's poses with the learned potential PET-MAD (60 atoms): 838 s on 16 vCPUs (Intel Xeon).", "a search for a step's saddles with the learned potential PET-MAD (60 atoms): 793 s on 16 vCPUs (AMD EPYC).", "rev-vdW-DF2 search for a saddle and its ends in our DFT code, with the learned potential PET-MAD choosing the steps, 2 runs (60 atoms): 411 to 1,763 s each on 16 vCPUs (AMD EPYC, Intel Xeon).", "rev-vdW-DF2 relaxation of a slab in our DFT code (56 atoms): 27 s on 16 vCPUs (AMD EPYC).", "rev-vdW-DF2 single point on a slab in our DFT code, with a search for lower electronic states, 3 runs (56 to 60 atoms): 19 to 400 s each on 16 vCPUs (AMD EPYC, Intel Xeon).", "r²SCAN+rVV10 single point on a slab in our DFT code, with a search for lower electronic states, 2 runs (56 to 60 atoms): 134 to 242 s each on 16 vCPUs (AMD EPYC, Intel Xeon).", "optB88-vdW single point on a slab in our DFT code, with a search for lower electronic states, 2 runs (56 to 60 atoms): 45 to 48 s each on 16 vCPUs (AMD EPYC).", "RPBE single point on a slab in our DFT code, with a search for lower electronic states, 2 runs (56 to 60 atoms): 45 to 65 s each on 16 vCPUs (AMD EPYC, Intel Xeon).", "searches for saddles and their ends with a learned potential, and not DFT (60 atoms): 8 s on one shared H100.", "rev-vdW-DF2 force constants of an adsorbate by finite differences in our DFT code (60 atoms): 754 s on 16 vCPUs (Intel Xeon)."]}